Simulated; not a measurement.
{"formula": "Cs2Ag2HfTe4", "space_group": "C222", "property": "relaxed structure and formation energy", "method": {"name": "r²SCAN+rVV10", "program": "dft"}, "notes": ["A learned potential took the relaxation's first steps, and DFT finished it. No distortion of lower symmetry was looked for, except any that an order of spins or orbitals brings, so the crystal may be unstable against one.", "The values with spin–orbit coupling rest on a further run, with no atom moved. All the others leave it out.", "The hull is built from a list of measured and predicted phases of these elements, in the same method. Most of those were relaxed by a learned potential and then loosely by DFT, which in a few left the potential's cell as it was.", "In our tests the cohesive energies of 22 transition metals missed by 0.4 eV per atom on average, and a compound carries its elements' errors in proportion.", "A label such as Ag1 counts that element's sites, in the structure's order.", "The formation energy is relative to bcc Cs, fcc Ag, hcp Hf and trigonal Te.", "Our list of phases has no other structure of this formula, so none was compared.", "r²SCAN+rVV10 puts Cu's and Ag's filled d levels too high, so such a compound's gap is typically 0.6 to 1.1 eV too narrow, and can close."], "structure": {"cell": {"a": 6.541, "b": 15.196, "c": 6.534}, "sites": [["Cs", "4k", 0.25, 0.25, 0.2612], ["Ag", "2a", 0, 0, 0], ["Ag", "2c", 0.5, 0, 0.5], ["Hf", "2b", 0, 0.5, 0], ["Te", "8l", 0.2405, 0.3943, 0.7608]], "relaxed_in": "r²SCAN+rVV10", "before_relaxation": {"source": "a calculated one, made by putting other elements into a structure from the Materials Project or the Crystallography Open Database and relaxing it with the learned potential PET-OMat", "space_group": "C222", "cell": {"a": 6.68, "b": 15.558, "c": 6.672}, "sites": [["Cs", "4k", 0.25, 0.25, 0.26], ["Ag", "2a", 0, 0, 0], ["Ag", "2c", 0.5, 0, 0.5], ["Hf", "2b", 0, 0.5, 0], ["Te", "8l", 0.236, 0.396, 0.7643]]}}, "values": {"formation_energy_eV_per_atom": -0.908, "energy_above_hull_meV_per_atom": 0, "cohesive_energy_eV_per_atom": 3.64, "band_gap_eV": 1.7, "gap_is_direct": false, "least_direct_gap_eV": 2.12, "density_g_per_cm3": 5.99, "volume_Å3_per_atom": 36.08, "magnetic_order": "none", "formation_energy_with_spin_orbit_eV_per_atom": -0.904, "band_gap_with_spin_orbit_eV": 1.68, "least_direct_gap_with_spin_orbit_eV": 2.08, "dimensions_of_bonding": 3, "is_polar": false, "nearest_neighbours_Å": {"Hf–Te": 2.74, "Ag–Te": 2.81, "Cs–Te": 3.89}, "neighbours": {"Cs": "8 Te at 3.89 to 3.99 Å [CsTe₈ cube]", "Ag1": "4 Te at 2.81 Å and 2 Hf at 3.27 Å [AgTe₄ tetrahedron, angles 106 to 112°]", "Ag2": "4 Te at 2.82 Å and 2 Hf at 3.27 Å [AgTe₄ tetrahedron, angles 106 to 112°]", "Hf": "4 Te at 2.74 Å and 4 Ag at 3.27 Å [HfTe₄ tetrahedron]", "Te": "1 Hf at 2.74 Å, 2 Ag at 2.81 and 2.82 Å and 4 Cs at 3.89 to 3.99 Å"}, "lowest_mixture_of_other_formulas": [{"formula": "CsAgHfTe3", "space_group": "P2_1/m", "share_of_atoms": 0.533, "formation_energy_eV_per_atom": -0.931, "structure_is_from": "Alexandria"}, {"formula": "CsAg3Te2", "space_group": "C2/m", "share_of_atoms": 0.267, "formation_energy_eV_per_atom": -0.478, "structure_is_from": "the Materials Project"}, {"formula": "Cs4HfTe4", "space_group": "P2_1/c", "share_of_atoms": 0.2, "formation_energy_eV_per_atom": -1.287, "structure_is_by_analogy": true}], "energy_above_that_mixture_meV_per_atom": -27}, "notes_on_the_results": {"notes": ["Through its 4 Te, each Ag shares edges with 2 Hf, and corners with 4 Ag (Ag–Te–Ag 110°). Through its 4 Te, Hf shares edges with 4 Ag. That count leaves out Cs.", "The relaxed crystal is itself among the listed phases, one built by analogy with a form of Cs₂Ag₂ZrTe₄.", "No moments survive from a start with parallel spins.", "The band gap is indirect, from the zone-boundary point k = (0, 0, 0.5) to the zone-boundary point k = (0, 1, 0). The least direct gap lies at the zone-boundary point k = (0, 0, 0.5). Here k is in the reciprocal axes of the conventional cell."], "on_the_method": {"known_error": "On compounds with a large volume per atom in our tests, it missed measured formation enthalpies by 0.06 eV per atom and volumes by 1.7% on average. Its competing phases and elements may have used any of our builds. Put on one zero, their energies agreed within 0.13 meV per atom in nine of ten, but about one magnetic run in fifty ended in another state."}}, "run_times": {"relaxation_and_ground_state": ["r²SCAN+rVV10 single point, 2 runs (9 atoms): 8 s (3×3×3 k-mesh) and 13 s (36 k-points, spin-polarised) on 4 vCPUs (AMD EPYC).", "r²SCAN+rVV10 relaxation (9 atoms, 36 k-points, 6 steps): 18 s on 4 vCPUs (AMD EPYC).", "r²SCAN+rVV10 relaxation (9 atoms, 120 k-points, 2 steps): 32 s on 16 vCPUs (Intel Xeon).", "r²SCAN+rVV10 single point with band energies (9 atoms, 36 k-points, bands at 51 k-points): 7 s on 16 vCPUs (AMD EPYC).", "r²SCAN+rVV10 single point with band energies, 2 runs (9 atoms, 36 k-points): 12 s (bands at 16 k-points) and 12 s (bands at 13 k-points) on 4 vCPUs (AMD EPYC).", "r²SCAN+rVV10+SOC single point with band energies (9 atoms, 3×3×3 k-mesh, bands at 10 k-points): 16 s on 16 vCPUs (AMD EPYC).", "Together these used 19 vCPU-minutes."]}}